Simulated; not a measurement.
{"formula": "Bi6HfO8(PO4)2", "space_group": "C2", "property": "point defect", "of": {"defect": "Fe on Hf's site"}, "method": {"name": "HSE06 supercell at one k-point, with the atoms held where r²SCAN left them after a search in PBEsol, and corrected for its size", "program": "VASP 6.6.1, with our DFT code for the band gap and the permittivities, and pydefect 0.10.1 for the correction", "known_error": "Twelve levels of V to Ni in five semiconductors, none an oxide or halide, lay 0.2 eV too near the valence band on average and up to 0.75."}, "notes": ["Charges from +4 to −4 were calculated, in a supercell of 75 atoms whose images lie 11.3 Å apart. There, at one mean-value k-point, away from Γ, VASP relaxed 43 defect structures with PBEsol, and then, with r²SCAN, the best at each charge that the defect held. A relaxation stops, often at its first step in the second functional, once it is predicted to gain under 4 meV more in the first or 8 meV in the second, and that gain is counted. One that runs out of steps may have up to 50 meV left. The size correction (after Kumagai and Oba) uses a static permittivity of 19 to 47 by axis.", "Only the nearest neighbours are listed, so longer bonds may be left out.", "In such a compound of Bi, HSE06's gap may be too wide as well as too narrow, and the levels' depths err with it.", "The remaining notes are on the crystal's structure and ground state.", "With spin–orbit coupling a gap in r²SCAN is usually too narrow, so it needn't be nearer the real one than the gap without."], "caution": "Some of these results are doubtful; see the notes after them.", "values": {"host_band_gap_eV": 4.11, "stable_charges": null, "transition_levels": [{"charges": "+3/0", "above_valence_band_eV": null, "below_conduction_band_eV": null}, {"charges": "0/-1", "above_valence_band_eV": 0.7, "below_conduction_band_eV": 3.42}, {"charges": "-1/-2", "above_valence_band_eV": 2.99, "below_conduction_band_eV": 1.12}]}, "structure": {"cell": {"a": 15.581, "b": 5.458, "c": 11.429, "beta": 132.78}, "sites": [["Bi", "4c", 0.0089, 0, 0.3503], ["Bi", "4c", 0.1654, 0.4974, 0.6786], ["Bi", "4c", 0.1799, 0.5556, 0.0174], ["Hf", "2a", 0, 0.9827, 0], ["P", "4c", 0.1326, 0.4794, 0.2774], ["O", "2b", 0, 0.2493, 0.5], ["O", "2b", 0, 0.7638, 0.5], ["O", "4c", 0.0507, 0.6972, 0.166], ["O", "4c", 0.0683, 0.2427, 0.172], ["O", "4c", 0.1383, 0.4644, 0.4144], ["O", "4c", 0.1465, 0.7367, 0.8189], ["O", "4c", 0.1474, 0.2304, 0.8142], ["O", "4c", 0.1529, 0.9294, 0.058], ["O", "4c", 0.2486, 0.5017, 0.318]], "relaxed_in": "r²SCAN", "starting_structure": "a guess, made by putting other elements into another crystal's structure, and relaxing or resizing it with learned potentials"}, "ground_state": {"method": "r²SCAN", "program": "our DFT code", "energy_above_hull_meV_per_atom": 0, "magnetic_order": "none"}, "notes_on_the_results": {"notes": ["VASP then ran HSE06 on eight of the defect's structures and on the perfect cell, with the atoms held. Those are the states that were stable in r²SCAN or might become so, with any other spin that lay lowest in PBEsol but that neither of the two could hold, and the hybrid hasn't tested any other charge. The valence-band top is the perfect cell's highest level, moved by r²SCAN's step from its k-point to the true top, and the gap of 4.1 eV is HSE06's by our DFT code. These values leave out spin–orbit coupling, which narrows the ground state's gap by 0.35 eV.", "As the Fermi level rises through the gap, the defect's charge seems to go from +3 to 0, then −1, then −2. (+3/0) isn't settled: at a charge of +1, its electron might trap itself in so polar a crystal, and no distortion that would trap it was calculated. The charge of 0 may not be stable at all, since the state at a charge of +1 may lie lower. (0/−1) lies 0.70 eV above the valence-band top and 3.42 eV below the conduction-band bottom. (−1/−2) lies 2.99 eV above the valence-band top and 1.12 eV below the conduction-band bottom.", "Counting from the valence-band top, the study from r²SCAN's energies, in the same gap, has (+4/0) at 0.38 eV; (0/−1) at 1.41 eV; (−1/−2) at 3.27 eV. Not all of that study's levels are settled.", "At a charge of −2, with four unpaired electrons and 95% of the atoms' spin on one Fe, it has 4 O at 1.95 to 2.10 Å, where Hf had 6 O at 2.01 to 2.15 Å (of which 2 O are now 2.51 Å away). At a charge of −1, with five unpaired electrons and 87% of the atoms' spin on one Fe, it has 6 O at 1.89 to 2.33 Å, where Hf had 6 O at 2.01 to 2.15 Å. At a charge of 0, with four unpaired electrons and 90% of the atoms' spin on one Fe, it has 6 O at 1.79 to 2.10 Å, where Hf had 6 O at 2.01 to 2.15 Å. At a charge of +3, with one unpaired electron and 62% of the atoms' spin on one Fe, it has 6 O at 1.77 to 2.04 Å, where Hf had 6 O at 2.01 to 2.15 Å.", "In HSE06 some of the charge is in a band at a charge of +1, so that state is left out.", "At a charge of +3, HSE06 leaves a force of 0.9 eV/Å, net of any in the perfect cell, on an atom, so that state might gain up to some tenths of an eV by relaxing.", "Where Fe has a partly filled d or f shell, its levels are less sure, since its structures and spins come from semilocal functionals, and a hybrid too can misplace such a shell. At a charge of +2 a state with four unpaired electrons lay lowest in PBEsol, but had some of its charge in a band. So the one that was kept, with no unpaired electrons, may be an excited state, and that charge more stable than it seems.", "These further numbers aren't settled. Another state at a charge of +2 isn't counted, since a carrier is held only weakly or loosely, and a distortion that wasn't calculated might trap it. A state at a charge of +1 isn't counted, since some of the charge is in a band. If they are counted, then by HSE06's own states, at +4, +3, +2, +1, 0, −1 and −2, the metastable (+2/+1) lies 0.21 eV above the valence-band top, (+3/0) lies 0.29 eV above the valence-band top and the uncounted state at a charge of +2 misses being stable by 0.45 eV. The energy of so spread a hole depends on the cell. At its one k-point, the perfect crystal's highest filled level lies 0.05 eV below the valence-band top, and the hole gains up to 0.12 eV by exchange with itself.", "The remaining notes are on the crystal's structure and ground state.", "Without spin–orbit coupling, a wide gap in r²SCAN of an oxide of Bi is typically within about 10% of the measured edge of absorption."]}, "run_times": {"this_property": ["Our DFT code, r²SCAN single point (25 atoms, 24 k-points): 18 s on 4 vCPUs (AMD EPYC).", "Our DFT code, HSE06 single point with band energies (25 atoms, 24 k-points, bands at 1 k-point): 2.7 min on 16 vCPUs (AMD EPYC).", "Our DFT code, r²SCAN single point with band energies (25 atoms, 72 k-points, bands at 4 k-points): 15 s on 16 vCPUs (AMD EPYC).", "Our DFT code, r²SCAN DFPT Γ-point phonons, permittivity and Born charges with their ground state (25 atoms, 24 k-points, further k-points of its own for the field's response): 1.8 min on 16 vCPUs (AMD EPYC).", "Our DFT code, r²SCAN DFPT Γ-point phonons with their ground state (25 atoms, 120 k-points): 4.3 min on 16 vCPUs (AMD EPYC).", "pydefect, finite-size charge corrections, 55 runs: 2 to 3 s each on 4 vCPUs, summing to 2.1 min.", "Its runs, timed or not, include those on the perfect crystal, and the semilocal search for the defect's structures."]}}